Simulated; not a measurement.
{"series": "Single impacts of Kr at 50 eV on Si(100)-(2×1), with one Cl on each dimer atom, along the normal", "what_changes": "the aim", "about": "These values are gathered from the members' own records, and the series may have further members that aren't given here. A pair of members is compared in the methods that have both. The methods disagree on it if two put it in opposite orders, each by more than any stated margin, and it's otherwise too close to tell if one is within that margin. Signs are counted likewise. A percentage is null where the mean size is within the margin. Agreement between methods doesn't show that they're right.", "quantities": [{"quantity": "the share of its energy that the projectile takes away, in %", "methods_and_checks": ["Each value is from one trajectory of a neutral atom into a slab at rest, by Born–Oppenheimer dynamics in VASP in the functional that is named. It hasn't been checked against measurements. The periodic cells are small, which can change what leaves and the damage. Such cells were tested against much larger ones with Ar, on a learned potential. Where either cell lost an atom off its top, both lost as many in about 70%. The counts of broken bonds differed by 28% of their mean. Bonds are judged by distance."], "members": [{"member": "a point 0.1 Å from the highest Si atom", "note": "In r²SCAN: The Kr is reflected, and keeps 0.78 eV (1.6% of its energy). Nothing else leaves within 566 fs. Once relaxed, atoms of the slab that have moved by over 1 Å: 6 Si and 4 Cl (the deepest began 5.3 Å beneath the host's top), of which 3 took a like atom's place. The furthest move is 7.93 Å. Bonds between its remaining atoms that are broken: 11 Si–Si and 2 Si–Cl. New ones: 13 Si–Si and 3 Si–Cl (2.06 to 2.64 Å). Its own record lists a doubt.", "r²SCAN": 1.6}, {"member": "point 1 of an evenly scattered sequence", "note": "In r²SCAN: The Kr is reflected, and keeps 2.04 eV (4.1% of its energy). Knocked out through the back: Si. The impact reaches the slab's back, so the slab wasn't relaxed. Its own record lists a doubt.", "r²SCAN": 4.1}]}, {"quantity": "the projectile's greatest depth beneath the host's highest atom, in Å", "methods_and_checks": ["Each value is from one trajectory of a neutral atom into a slab at rest, by Born–Oppenheimer dynamics in VASP in the functional that is named. It hasn't been checked against measurements."], "members": [{"member": "a point 0.1 Å from the highest Si atom", "note": "Its own record lists a doubt.", "r²SCAN": 0.96}, {"member": "point 1 of an evenly scattered sequence", "note": "Its own record lists a doubt.", "r²SCAN": 5.6}]}, {"quantity": "the greatest kinetic energy of any of the slab's atoms, in eV", "methods_and_checks": ["Each value is from one trajectory of a neutral atom into a slab at rest, by Born–Oppenheimer dynamics in VASP in the functional that is named. It hasn't been checked against measurements."], "members": [{"member": "a point 0.1 Å from the highest Si atom", "note": "Its own record lists a doubt.", "r²SCAN": 27.16}, {"member": "point 1 of an evenly scattered sequence", "note": "Its own record lists a doubt.", "r²SCAN": 25.8}]}, {"quantity": "the potential energy at the step with the greatest force on the projectile, in eV", "methods_and_checks": ["Single points in VASP on structures from one r²SCAN trajectory for each member, counted from the slab at rest and the projectile far away. All the methods share those structures, and what an impact leaves is partly chance, so their agreement doesn't make a jump between members a trend. No such energy has been checked against a measurement."], "members": [{"member": "a point 0.1 Å from the highest Si atom", "note": "Its own record lists a doubt.", "r²SCAN": 14.28, "r²SCAN+rVV10": 14.12, "PBEsol": 13.36, "RPBE": 14.39}, {"member": "point 1 of an evenly scattered sequence", "note": "Its own record lists a doubt.", "r²SCAN": 17.97, "r²SCAN+rVV10": 17.73, "PBEsol": 16.86, "RPBE": 18.58}], "agreement": {"margin": 0.2, "all methods": {"on_each_member's_sign": {"agree": 2, "disagree": 0}, "on_each_pair's_order": {"agree": 1, "disagree": 0}}, "r²SCAN+rVV10 against r²SCAN": {"on_each_member's_sign": {"agree": 2, "disagree": 0}, "on_each_pair's_order": {"agree": 1, "disagree": 0}, "mean_difference": -0.2, "mean_absolute_difference_as_percent_of_the_mean_size": 1.2, "mean_absolute_difference_in_changes_between_members_as_percent_of_their_mean_size": 2.2}, "PBEsol against r²SCAN": {"on_each_member's_sign": {"agree": 2, "disagree": 0}, "on_each_pair's_order": {"agree": 1, "disagree": 0}, "mean_difference": -1.01, "mean_absolute_difference_as_percent_of_the_mean_size": 6.3, "mean_absolute_difference_in_changes_between_members_as_percent_of_their_mean_size": 5.1}, "RPBE against r²SCAN": {"on_each_member's_sign": {"agree": 2, "disagree": 0}, "on_each_pair's_order": {"agree": 1, "disagree": 0}, "mean_difference": 0.36, "mean_absolute_difference_as_percent_of_the_mean_size": 2.2, "mean_absolute_difference_in_changes_between_members_as_percent_of_their_mean_size": 13.6}}}]}